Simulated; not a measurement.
{"formula": "Mg8CoGa2", "space_group": "C2/m", "property": "magnetic ground state among collinear orders", "method": {"name": "r²SCAN", "program": "dft", "known_error": "On metals of V to Ni other than oxides and halides in our tests, it told rightly whether a magnet has a net moment or is an antiferromagnet in 82 of 96, made strong magnets' net moments 14% too large on average, and gave moments to 13 of 22 that have no magnetic order. Its competing phases and elements may have used any of our builds. Put on one zero, their energies agreed within 0.13 meV per atom in nine of ten, but about one magnetic run in fifty ended in another state."}, "notes": ["The moments are spins alone, and a site's is that within a sphere whose radius is about 0.4 of its atom's shortest bond.", "r²SCAN puts the magnetic metals Cr, Fe and Co too low in energy beside many of their compounds, so one that has been made can seem unstable, most of all where that element is among its competing phases.", "Plain r²SCAN's moments in the antiferromagnetic metals that we tested were about right where the measured ones are large, but 1 to 2 μB too high where those are about 2 μB or less. Plain r²SCAN also gives moments, small or large, to many metals that have no magnetic order."], "caution": "Some of these results are doubtful; see the notes after them.", "values": {"magnetic_order": "antiferromagnetic", "kind_of_order_is_decided_in_this_method": true, "net_moment_μB_per_formula_unit": 0.0, "site_moments_μB": {"Co": [1.67, -1.67]}, "list_of_orders": [{"order": "the ground state's order (spins opposed in all of the Co–Co pairs at 4.56 Å, none at 6.71 Å and half at 8.05 Å)", "energy_meV_per_magnetic_atom": -37}, {"order": "spins opposed in all of the Co–Co pairs at 4.56 Å, all at 6.71 Å and half at 8.05 Å", "energy_meV_per_magnetic_atom": -27}, {"order": "spins opposed in none of the Co–Co pairs at 4.56 Å, all at 6.71 Å and all at 8.05 Å", "energy_meV_per_magnetic_atom": -4.5}, {"order": "parallel spins", "energy_meV_per_magnetic_atom": 0}]}, "structure": {"cell": {"a": 15.43, "b": 4.562, "c": 6.702, "beta": 113.48}, "sites": [["Mg", "4i", 0.0991, 0, 0.4338], ["Mg", "4i", 0.1609, 0, 0.9293], ["Mg", "4i", 0.3145, 0, 0.7389], ["Mg", "4i", 0.4783, 0, 0.209], ["Co", "2a", 0, 0, 0], ["Ga", "4i", 0.3188, 0, 0.3224]], "relaxed_in": "r²SCAN", "starting_structure": "a calculated one from the Alexandria database"}, "ground_state": {"method": "r²SCAN", "program": "dft", "energy_above_hull_meV_per_atom": 83}, "notes_on_the_results": {"notes": ["By their coarse meshes of k-points, the list's energies can be several meV off.", "Spins are opposed in all of the Co–Co pairs at 4.56 Å. The spins form alternating (110) layers, 4.3 Å apart.", "This is the lowest state found from seven collinear starts. The list's distances and energies, per Co, are from rougher runs with fewer k-points, on the structure relaxed from parallel spins. With the two compared states relaxed and with the full k-points, this state lies 41 meV per Co below parallel spins. The list leaves out further states, from +63 up."]}}